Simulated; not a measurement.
{"formula": "CeRh", "space_group": "Cmcm", "property": "electric field gradients and quadrupole couplings", "method": {"name": "r²SCAN", "program": "dft", "known_error": "In our tests on 74 crystals, none a known magnet or with a U, 83 quadrupole couplings lay typically 10% from the measured ones, but small ones can be far off, and in four salts with nearly degenerate d orbitals Fe's Mössbauer splittings were mostly 1.6 to 3 times too large."}, "notes": ["The gradients are for atoms at rest. Vzz is the tensor's principal value of largest size.", "Spin–orbit coupling is left out, which can move the gradients at and beside Ce. In our tests it moved some heavy elements' by next to nothing, and Bi's in Bi₂Se₃ by over half.", "The gradients are those of the magnetic state, whose order, uneven filling of the orbitals or slight distortion can give a site a gradient or an asymmetry that the structure's symmetry forbids. Where it makes a site's atoms differ, the largest is given.", "The remaining notes are on the crystal's structure and ground state.", "r²SCAN leaves the 4f electron of trivalent Ce at the Fermi level, which can make an insulator a metal. A partly filled 4f shell has several states in r²SCAN, and a calculation can end in one that is up to 0.1 eV per atom above the lowest."], "caution": "Some of these results are doubtful; see the notes after them.", "values": {"sites": {"Ce": {"Vzz_1e21_V_per_m2": null}, "Rh": {"Vzz_1e21_V_per_m2": -13.5, "asymmetry": 0.36, "Vzz_axis": "along b (towards a neighbouring Ce)"}}}, "structure": {"cell": {"a": 3.818, "b": 11.509, "c": 3.941}, "sites": [["Ce", "4c", 0, 0.1368, 0.25], ["Rh", "4c", 0, 0.4035, 0.25]], "relaxed_in": "r²SCAN", "starting_structure": "a calculated one from the Materials Project"}, "ground_state": {"method": "r²SCAN", "program": "dft", "energy_above_hull_meV_per_atom": 0, "magnetic_order": "ferromagnetic", "kind_of_order_is_decided_in_this_method": false}, "notes_on_the_results": {"notes": ["In 10²¹ V/m², Vzz comes out as −4.68 (asymmetry 0.93) at Ce. That isn't given as a value, since the f shell may be partly filled, and this calculation can't be relied on for which of its orbitals are filled.", "By Löwdin's projections, Rh's d orbitals hold 8.31 electrons, and dxy + dx²−y² − (dxz + dyz)/2 − dz² is −0.01, with z along the axis of Vzz. These counts move charge from anions to cations, so they compare only between sites with like neighbours, and to about 0.03 electron. A positive imbalance makes Vzz more positive, but uneven p orbitals, which aren't counted, often outweigh it.", "Where the asymmetry is near 1, Vzz's sign and axis say little.", "The remaining notes are on the crystal's structure and ground state.", "One compound that might be among its lowest competing phases, Ce₅Rh₄ (from the Materials Project, space group Pnma, with 36 atoms in its primitive cell), went uncalculated, so the energy above the hull may be too low.", "The magnetic order is undecided, since the lowest states are too close to rank with confidence. DFT often gives a metal weak moments that the real one lacks, so this one's may not be real."]}, "run_times": {"this_property": ["r²SCAN single point with electric field gradients, 2 runs (4 atoms, spin-polarised): 3.1 min (4,500 k-points) and 6.5 min (11,760 k-points) on 16 vCPUs (AMD EPYC).", "r²SCAN single point (4 atoms, 2,376 k-points, spin-polarised): 2.4 min on 16 vCPUs (AMD EPYC).", "Together these used 3.2 vCPU-hours."]}}